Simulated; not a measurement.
{"formula": "Rb2PbO3", "space_group": "Cmc2_1", "property": "orbital make-up of the electronic states", "method": {"name": "r²SCAN, with Löwdin's projections of the states", "program": "our DFT code", "known_error": "In our tests on 61 crystals, our DFT code and VASP agreed within 0.05 eV on a centre and 1 point on a share nine times in ten, but another choice of orbitals often changes a share by 10 to 60% of itself, and typically moves a centre by 0.1 eV, or by 0.3 for an early metal's d and 0.7 for a metal's p."}, "notes": ["Our DFT code projects the states on free atoms' orbitals, made orthogonal by Löwdin's method, and our own script averages over energy, so counts and shares are approximate.", "A shell's centre is the mean energy of the middle 80% of its filled states, over all its element's atoms, and its marks are the means around their 10% and 90% points. Its count includes its share of the bonds, so a formally empty shell has one too.", "What a shell has below the lowest energy that is counted, as in the 2s bands of N, O and F, is left out, so its count can be short.", "Energies are from the valence-band top, and states are counted down to −12 eV, or −17 for Rb 4p and Pb 6s. A shell may have gaps between its marks, so its centre is a mean and needn't be a level. Weight in a distant band can pull a mark far out, and the centre too.", "The shares of the highest filled and the lowest empty state are means over any states that are degenerate with them. Those within 0.3 eV can differ, since a flatter band nearby can outweigh that state.", "These states are calculated without spin–orbit coupling, which would split Pb 6p and Rb 4p.", "The remaining notes are on the crystal's structure and ground state.", "The gap in r²SCAN is typically 20 to 30% too narrow, by our tests."], "caution": "Some of these results are doubtful; see the notes after them.", "structure": {"cell": {"a": 10.932, "b": 7.411, "c": 6.048}, "sites": [["Rb", "8b", 0.1622, 0.143, 0], ["Pb", "4a", 0, 0.4069, 0.4741], ["O", "4a", 0, 0.1391, 0.4014], ["O", "8b", 0.1295, 0.5216, 0.2343]], "relaxed_in": "r²SCAN", "starting_structure": "a measured one from the Crystallography Open Database"}, "values": {"filled_shells": {"Rb 4p": {"electrons_per_atom": 6.0, "centre_eV": -9.41, "lower_mark_eV": -9.8, "upper_mark_eV": -9.1}, "Pb 6s": {"electrons_per_atom": 1.0, "centre_eV": -6.17, "lower_mark_eV": -7.0, "upper_mark_eV": -5.6}, "Pb 6p": {"electrons_per_atom": 1.0, "centre_eV": -2.33, "lower_mark_eV": -3.7, "upper_mark_eV": -1.3}, "O 2p": {"electrons_per_atom": 5.0, "centre_eV": -1.03, "lower_mark_eV": -3.6, "upper_mark_eV": -0.1}}, "shares_within_0.3_eV_of_the_valence_band_top_percent": {"O 2p": 95, "Pb 6p": 1, "the rest": 4}, "shares_within_0.3_eV_of_the_conduction_band_bottom_percent": {"O 2p": 41, "Pb 6s": 16, "Pb 6p": 1, "the rest": 42}, "shares_of_the_highest_filled_state_percent": {"O 2p": 97, "Pb 6p": 1, "the rest": 3}, "shares_of_the_lowest_empty_state_percent": {"O 2p": 37, "Pb 6s": 14, "Pb 6p": 1, "the rest": 48}}, "ground_state": {"method": "r²SCAN", "program": "our DFT code", "energy_above_hull_meV_per_atom": 0, "magnetic_order": "none"}, "notes_on_the_results": {"notes": ["The highest energy at which Rb 4p holds most of the states is −9.03 eV, and the next band begins 2.25 eV above that.", "The rest of the states lies in shells that aren't named, such as most elements' outer s, or in no orbital, as between the atoms. At the conduction-band bottom it is so large that the named shells are a poor description. Most metals' empty p shells aren't projected on, so their neighbours' counts and shares take in part of that weight."]}, "run_times": {"this_property": ["Our DFT code, r²SCAN single point with density of states (12 atoms, 4×4×4 k-mesh, 9×9×9 k-mesh for the density of states): 36 s on 16 vCPUs (AMD EPYC)."]}}